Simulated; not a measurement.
{"formula": "Rh2PdIn3", "space_group": "P4/mmm", "property": "orbital make-up of the electronic states", "method": {"name": "r²SCAN, with Löwdin's projections of the states", "program": "our DFT code", "known_error": "In our tests on 61 crystals, our DFT code and VASP agreed within 0.05 eV on a centre and 1 point on a share nine times in ten, but another choice of orbitals often changes a share by 10 to 60% of itself, and typically moves a centre by 0.1 eV, or by 0.3 for an early metal's d and 0.7 for a metal's p."}, "notes": ["Our DFT code projects the states on free atoms' orbitals, made orthogonal by Löwdin's method, and our own script averages over energy, so counts and shares are approximate.", "A shell's centre is the mean energy of the middle 80% of its filled states, over all its element's atoms, and its marks are the means around their 10% and 90% points. Its count includes its share of the bonds, so a formally empty shell has one too.", "Energies are from the Fermi level, and states are counted down to −12 eV, or −17 for In 5s and In 5p. A shell may have gaps between its marks, so its centre is a mean and needn't be a level. Weight in a distant band can pull a mark far out, and the centre too.", "Densities of states are of both spins, and are converged to about 5%, except beside narrow peaks and in dips. Those at the Fermi level are averaged over about 0.1 eV, so beside a steep edge they take in its tail.", "The rest of the states lies in shells that aren't named, such as most elements' outer s, or in no orbital, as between the atoms. Most metals' empty p shells aren't projected on, so their neighbours' counts and shares take in part of that weight.", "These states are calculated without spin–orbit coupling, which would split In 5p."], "values": {"filled_shells": {"Rh 4d": {"electrons_per_atom": 8.5, "centre_eV": -2.5, "lower_mark_eV": -4.5, "upper_mark_eV": -1.2}, "Pd 4d": {"electrons_per_atom": 9.4, "centre_eV": -3.42, "lower_mark_eV": -5.0, "upper_mark_eV": -2.0}, "In 5s": {"electrons_per_atom": 0.9, "centre_eV": -6.99, "lower_mark_eV": -9.2, "upper_mark_eV": -3.9}, "In 5p": {"electrons_per_atom": 2.0, "centre_eV": -4.16, "lower_mark_eV": -7.8, "upper_mark_eV": -1.1}}, "states_at_the_fermi_level_per_eV_per_atom": 0.41, "mean_states_per_eV_per_atom_in_ranges_from_the_fermi_level": {"−1.5 to 0 eV": 0.47, "−0.3 to 0 eV": 0.36, "0 to 0.3 eV": 0.38, "0 to 1.5 eV": 0.38}, "shares_at_the_fermi_level_percent": {"Rh 4d": 50, "In 5p": 29, "Pd 4d": 10, "In 5s": 4, "the rest": 7}, "states_at_the_fermi_level_per_eV_per_atom_of_its_element": {"Rh 4d": 0.61, "Pd 4d": 0.24, "In 5s": 0.035, "In 5p": 0.24}}, "structure": {"cell": {"a": 3.141, "c": 10.208}, "sites": [["Rh", "2g", 0, 0, 0.3363], ["Pd", "1a", 0, 0, 0], ["In", "1d", 0.5, 0.5, 0.5], ["In", "2h", 0.5, 0.5, 0.1724]], "relaxed_in": "r²SCAN", "starting_structure": "a calculated one from the Alexandria database"}, "ground_state": {"method": "r²SCAN", "program": "our DFT code", "energy_above_hull_meV_per_atom": 9, "magnetic_order": "none"}, "notes_on_the_results": {"notes": ["Within 1.5 eV of the Fermi level the density of states, per eV and atom and averaged over about 0.1 eV, is highest (1.32) at the lower end of that range. Within 1.5 eV of the Fermi level it is lowest (0.24) at the upper end of that range."]}, "run_times": {"this_property": ["Our DFT code, r²SCAN single point with density of states (6 atoms, 484 k-points, 3,087-point k-mesh for the density of states): 30 s on 4 vCPUs (AMD EPYC)."]}}